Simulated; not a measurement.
{"formula": "VAl14", "space_group": "P4_2/mnm", "property": "plasma frequency and Fermi velocity", "method": {"name": "r²SCAN", "program": "The DFT code and BoltzTraP2 26.3.1", "known_error": "In our tests on 28 metals, its plasma frequencies missed the measured ones by 13% in the median and were mostly too high, most of all in the magnets Fe and FeSn, at 1.7 and 2.6 times the measured."}, "notes": ["BoltzTraP2 interpolated the bands from 1980 irreducible k-points. The sums over the Fermi surface are at 300 K, without spin–orbit coupling. The plasma frequency is Drude's, unscreened. All electrons are taken to have one mean free path λ, which isn't calculated. Correlations that make electrons heavier are left out."], "structure": {"cell": {"a": 9.592, "c": 5.17}, "sites": [["V", "2a", 0, 0, 0], ["Al", "4f", 0.404, 0.404, 0], ["Al", "8i", 0.0721, 0.7362, 0], ["Al", "8i", 0.1304, 0.457, 0], ["Al", "8j", 0.172, 0.172, 0.2504]], "relaxed_in": "r²SCAN", "starting_structure": "a calculated one from the Open Quantum Materials Database"}, "values": {"plasma_frequency_eV": 4.36, "rms_fermi_velocity_1e5_m_per_s": 5.33, "resistivity_times_mean_free_path_1e-16_ohm_m2": 15.2, "lowest_plasma_frequency_eV": 3.94, "highest_plasma_frequency_eV": 5.11, "resistivity_times_mean_free_path_along_best_axis_1e-16_ohm_m2": 11.0, "resistivity_times_mean_free_path_along_worst_axis_1e-16_ohm_m2": 18.7}, "ground_state": {"method": "r²SCAN", "program": "dft", "energy_above_hull_meV_per_atom": 93, "magnetic_order": "none"}, "notes_on_the_results": {"notes": ["The plasma frequency is 3.94 eV in the ab plane and 5.11 along c, with a root mean square of 4.36. On their own k-mesh, these sums have 0.41 states per eV and atom at the Fermi level.", "The resistivity times λ is 18.7 × 10⁻¹⁶ Ω m² in the ab plane and 11.0 along c, with a harmonic mean of 15.2."]}, "run_times": {"this_property": ["r²SCAN single point with band energies, 12 runs (30 atoms, 90 k-points): from 12 s (bands at 27 k-points) to 79 s (bands at 792 k-points) on 16 vCPUs (Intel Xeon), summing to 8.9 min.", "BoltzTraP2, band interpolation and Boltzmann transport, 6 runs (30 atoms): from 3 s (14 bands, 27 irreducible k-points) to 37 s (16 bands, 1,980 irreducible k-points) on 4 vCPUs (AMD EPYC), summing to 67 s.", "Together these used 2.5 vCPU-hours."]}}